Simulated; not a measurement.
{"series": "exchange with a surface group, as the site's atoms change (reaction: SiCl₄(g) + H* → SiCl₃* + HCl(g); crystal: Ge; face: (001)-2×1; cover of the other sites: H)", "what_changes": "the site's atoms", "about": "These values are gathered from the members' own records, and the series may have further members that aren't given here. A pair of members is compared in the methods that have both. The methods disagree on it if two put it in opposite orders, each by more than any stated margin, and it's otherwise too close to tell if one is within that margin. Signs are counted likewise. A percentage is null where the mean size is within the margin. Agreement between methods doesn't show that they're right.", "quantities": [{"quantity": "the reaction energy, in eV", "methods_and_checks": ["Plane-wave PAW DFT on slabs in the DFT code, with no zero-point terms. A learned potential proposed the structures, r²SCAN+rVV10 converged them, and any other method is a single point on those. This sort of step hasn't been checked against measurements. Where 17 of our saddles' energies from the gas were set against experiments, mostly for small molecules on silicon and metals, r²SCAN+rVV10 was off by 0.38 eV on average (70% of their mean size), and too low in 16. On the same structures the error was 0.30 eV (55%) in rev-vdW-DF2, 0.28 eV (51%) in RPBE. RPBE has no dispersion term, so can put a state that dispersion binds, as it does a large adsorbed molecule, far too high. The methods' agreement is therefore also counted without it."], "members": [{"member": "at a surface Ge atom", "r²SCAN+rVV10": 0.29, "HSE06-D3(BJ)": -0.01, "rev-vdW-DF2": 0.19, "RPBE": 0.69, "ωB97M-V": 0.21}, {"member": "at a surface Sn atom next to Ge", "r²SCAN+rVV10": 0.28, "HSE06-D3(BJ)": 0.0, "rev-vdW-DF2": 0.16, "RPBE": 0.54, "ωB97M-V": 0.23}], "agreement": {"margin": 0.03, "all methods but RPBE": {"on_each_member's_sign": {"agree": 0, "disagree": 0, "too_close_to_tell": 2}, "on_each_pair's_order": {"agree": 0, "disagree": 0, "too_close_to_tell": 1}}, "all methods": {"on_each_member's_sign": {"agree": 0, "disagree": 0, "too_close_to_tell": 2}, "on_each_pair's_order": {"agree": 0, "disagree": 0, "too_close_to_tell": 1}}, "HSE06-D3(BJ) against r²SCAN+rVV10": {"on_each_member's_sign": {"agree": 0, "disagree": 0, "too_close_to_tell": 2}, "on_each_pair's_order": {"agree": 0, "disagree": 0, "too_close_to_tell": 1}, "mean_difference": -0.29, "mean_absolute_difference_as_percent_of_the_mean_size": 101.8, "mean_absolute_difference_in_changes_between_members_as_percent_of_their_mean_size": null}, "rev-vdW-DF2 against r²SCAN+rVV10": {"on_each_member's_sign": {"agree": 2, "disagree": 0}, "on_each_pair's_order": {"agree": 0, "disagree": 0, "too_close_to_tell": 1}, "mean_difference": -0.11, "mean_absolute_difference_as_percent_of_the_mean_size": 38.6, "mean_absolute_difference_in_changes_between_members_as_percent_of_their_mean_size": null}, "ωB97M-V against r²SCAN+rVV10": {"on_each_member's_sign": {"agree": 2, "disagree": 0}, "on_each_pair's_order": {"agree": 0, "disagree": 0, "too_close_to_tell": 1}, "mean_difference": -0.065, "mean_absolute_difference_as_percent_of_the_mean_size": 22.8, "mean_absolute_difference_in_changes_between_members_as_percent_of_their_mean_size": null}, "RPBE against r²SCAN+rVV10": {"on_each_member's_sign": {"agree": 2, "disagree": 0}, "on_each_pair's_order": {"agree": 0, "disagree": 0, "too_close_to_tell": 1}, "mean_difference": 0.33, "mean_absolute_difference_as_percent_of_the_mean_size": 115.8, "mean_absolute_difference_in_changes_between_members_as_percent_of_their_mean_size": null}}}]}